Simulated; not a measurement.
{"formula": "LaBO3", "space_group": "Pnma", "property": "quasiparticle band gap", "method": {"name": "G₀W₀ from r²SCAN with the DFT code's correction for the incomplete basis and the self-energy's off-diagonal terms, without phonons or spin–orbit coupling, but for the values that name the coupling", "program": "The DFT code, with the basis correction and the off-diagonal terms from", "known_error": "In our tests on 3 compounds of La or Th, G₀W₀ from r²SCAN with the basis correction and the off-diagonal terms missed 3 measured band gaps by 0.4 eV on average (by 7% in the median) and by 0.6 at worst, and was always too wide. Spin–orbit coupling was included in those tests."}, "notes": ["For the gap with spin–orbit coupling, each band edge is moved as the coupling moves it in r²SCAN.", "Excitons absorb light below this gap: by some tens of meV in a covalent semiconductor, by up to several tenths of an eV in an oxide, and by 1 to 4 eV where molecular ions or separate groups, such as NO₂⁻ or VO₄³⁻, hold them.", "Coordinates of k are in the reciprocal axes of the conventional cell."], "structure": {"cell": {"a": 5.864, "b": 5.116, "c": 8.266}, "sites": [["La", "4c", 0.2436, 0.25, 0.0845], ["B", "4c", 0.0825, 0.25, 0.7395], ["O", "4c", 0.0958, 0.25, 0.5742], ["O", "8d", 0.0869, 0.0183, 0.8236]], "relaxed_in": "r²SCAN", "starting_structure": "a measured one from the Crystallography Open Database"}, "values": {"band_gap_eV": 7.52, "gap_type": "indirect, but nearly direct", "valence_top_at": "zone-boundary point k = (0.5, 0, 0)", "conduction_bottom_at": "Γ", "least_direct_gap_eV": 7.56, "least_direct_gap_at": "Γ", "numerical_error_eV": 0.26, "quasiparticle_weight_at_valence_top": 0.78, "quasiparticle_weight_at_conduction_bottom": null, "gap_between_the_same_states_in_r²SCAN_eV": null, "gap_between_the_same_states_with_bare_exchange_eV": null, "band_gap_with_spin_orbit_eV": 7.52, "least_direct_gap_with_spin_orbit_eV": 7.56}, "ground_state": {"method": "r²SCAN", "program": "dft", "energy_above_hull_meV_per_atom": 0, "band_gap_eV": 5.25, "magnetic_order": "none"}, "notes_on_the_results": {"notes": ["Other k-points, in another valley or along a flat band, lie so near an edge in energy that whether the gap is direct is too close to tell. Taken at face value, the valence band is 0.02 eV lower at a point near k = (0.26, 0, 0) than at the zone-boundary point k = (0.5, 0, 0), and the conduction band is 0.08 eV higher at the zone-boundary point k = (0.5, 0, 0.5) than at Γ.", "On 32 k-points, with the screening and the empty bands cut off at 100 eV, G₀W₀'s gap is an unconverged 7.73 eV between the two states that form the edges with the basis correction, but before the bands mix. Extrapolating the mesh, from 16 and 32 points, changes that by 0.00 eV. The DFT code's own correction for the incomplete basis, taken from two further runs on that finer mesh, one without it and one with it and with the program's own choice of bands and screening cutoff, changes it by +0.52 eV. The self-energy's off-diagonal terms, which let the bands mix, are from one more run on that mesh, with more bands, and change the gap by −0.73 eV. The numerical error is about ±0.26 eV, mostly from the basis. The basis's share of that error isn't measured for this crystal, but is taken as 40% of the correction, and at least 0.25 eV. That of the mixing is taken as 1% of the gap.", "Leaving out phonons usually makes so wide a gap wider than the real one, but G₀W₀ itself can fall short here, and the two errors then partly cancel: against measured gaps with the phonons' narrowing removed, G₀W₀ from r²SCAN (with an extrapolated basis) was 0.3 eV too narrow in MgO and 0.9 in LiF.", "r²SCAN can mix the empty f levels of La with the d levels, which the off-diagonal terms can undo.", "The off-diagonal terms bring another state to the conduction bottom, so its weight Z and the gaps between the same states aren't given.", "The compact f levels of La converge very slowly with the basis in GW, so where they form a band edge, the gap rests on the DFT code's correction for that basis, and may be off by a few tenths of an eV.", "Spin–orbit coupling changes r²SCAN's gap by under 0.02 eV.", "The quasiparticle equation is linearised, but for the off-diagonal terms' effect, which is the difference between its roots with and without them. The weights Z are from the runs without the basis correction.", "The DFT code gives the quasiparticle levels and their correction for the basis, and our own scripts extrapolate them in k-points and interpolate them onto a denser mesh of k-points."]}, "run_times": {"this_property": ["G₀W₀@r²SCAN quasiparticle energies with their ground state (20 atoms, 16 k-points, 627 bands, 100 eV screening cutoff): 96 s on 4 vCPUs (AMD EPYC).", "G₀W₀@r²SCAN quasiparticle energies with their ground state (20 atoms, 32 k-points, 627 bands, 100 eV screening cutoff): 78 s on 16 vCPUs (AMD EPYC).", "r²SCAN single point with band energies, 2 runs (20 atoms, 36 k-points): 9 s (bands at 6 k-points) and 9 s (bands at 1 k-point) on 4 vCPUs (AMD EPYC).", "G₀W₀@r²SCAN quasiparticle energies without the basis correction, with their ground state (20 atoms, 32 k-points, 627 bands, 100 eV screening cutoff): 3.8 min on 4 vCPUs (Intel Xeon).", "G₀W₀@r²SCAN quasiparticle energies with the basis correction, with their ground state (20 atoms, 32 k-points, 473 bands, 100 eV screening cutoff): 3.7 min on 4 vCPUs (Intel Xeon).", "G₀W₀@r²SCAN quasiparticle energies with the basis correction and off-diagonal terms, with their ground state (20 atoms, 32 k-points, 578 bands, 100 eV screening cutoff): 14 min on 4 vCPUs (Intel Xeon).", "r²SCAN+SOC single point with band energies (20 atoms, 36 k-points, with a search for the band edges over many further k-points): 15 s on 16 vCPUs (AMD EPYC).", "Together these used 1.9 vCPU-hours."]}}